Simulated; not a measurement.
{"formula": "Rb3TlCr2O8", "space_group": "P-3m1", "property": "electric field gradients and quadrupole couplings", "method": {"name": "r²SCAN", "program": "dft", "known_error": "In our tests on 74 crystals, 83 quadrupole couplings of various elements lay typically 10% from the measured ones, and within 25% four times in five, though small ones can be far off."}, "notes": ["The gradients are for atoms at rest. Vzz is the tensor's principal value of largest size. A coupling is the size of eQVzz/h, for the isotope's tabulated quadrupole moment Q (Stone, IAEA, INDC(NDS)-0833, 2021). A site's number counts its element's sites in the structure's order.", "Spin–orbit coupling is left out, which can move the gradients at and beside Tl. In our tests it moved some heavy elements' by next to nothing, and Bi's in Bi₂Se₃ by over half.", "We haven't compared a gradient at Tl with measurement, so the known error doesn't cover it.", "The remaining notes are on the crystal's structure and ground state.", "In a chromate or an alkali metal's vanadate, the gap in r²SCAN can be too wide, as four were by 15 to 23% in our tests."], "structure": {"cell": {"a": 6.145, "c": 8.122}, "sites": [["Rb", "1a", 0, 0, 0], ["Rb", "2d", "1/3", "2/3", 0.3269], ["Tl", "1b", 0, 0, 0.5], ["Cr", "2d", "1/3", "2/3", 0.7911], ["O", "2d", "1/3", "2/3", 0.9905], ["O", "6i", 0.1877, 0.8123, 0.7209]], "relaxed_in": "r²SCAN", "starting_structure": "a calculated one from the Alexandria database"}, "values": {"sites": {"Rb1": {"Vzz_1e21_V_per_m2": -4.17, "asymmetry": 0.0, "Vzz_axis": "along c", "isotope": "87Rb", "quadrupole_coupling_size_MHz": 13.5, "highest_NQR_line_MHz": 6.74}, "Rb2": {"Vzz_1e21_V_per_m2": -0.26, "asymmetry": 0.0, "Vzz_axis": "along c (towards a neighbouring O)", "isotope": "87Rb", "quadrupole_coupling_size_MHz": 0.842, "highest_NQR_line_MHz": 0.421}, "Tl": {"Vzz_1e21_V_per_m2": -7.51, "asymmetry": 0.0}, "Cr": {"Vzz_1e21_V_per_m2": -1.15, "asymmetry": 0.0, "isotope": "53Cr", "quadrupole_coupling_size_MHz": 4.16, "highest_NQR_line_MHz": 2.08}, "O1": {"Vzz_1e21_V_per_m2": 2.46, "asymmetry": 0.0, "isotope": "17O", "quadrupole_coupling_size_MHz": 1.52, "highest_NQR_line_MHz": 0.457}, "O2": {"Vzz_1e21_V_per_m2": 3.87, "asymmetry": 0.26, "isotope": "17O", "quadrupole_coupling_size_MHz": 2.4, "highest_NQR_line_MHz": 0.71}}}, "ground_state": {"method": "r²SCAN", "program": "dft", "energy_above_hull_meV_per_atom": 26, "magnetic_order": "none"}, "run_times": {"this_property": ["r²SCAN single point with electric field gradients (14 atoms, 144 k-points): 17 s on 4 vCPUs (Intel Xeon)."]}}